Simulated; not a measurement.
{"formula": "AgAuS", "space_group": "P2_1/m", "property": "Seebeck coefficient against doping and temperature", "of": {"carriers": "electrons"}, "method": {"name": "Boltzmann equation at a constant relaxation time, on r²SCAN's bands with spin–orbit coupling and without rVV10", "program": "The DFT code and BoltzTraP2 26.3.1", "known_error": "In our tests on 18 doped crystals with gaps under 1 eV in r²SCAN, it missed 76 measured coefficients by 24 μV/K in the median, and nine in ten by under 100."}, "notes": ["BoltzTraP2 interpolated the bands from 369 k-points that symmetry leaves distinct, and misses further points near the edges by about 1 meV.", "The undoped values hang on the gap, and the coefficient above all on the assumption that electrons and holes have the same relaxation time. At 300 K they hold only for a perfect crystal, since a real one's defects can outnumber so few carriers.", "Each mass is that of one parabolic band with as many electrons and the same conductivity or Seebeck coefficient. Those are of the electrons alone, and count the undoped crystal's own among them.", "The values without an axis are for grains of all orientations side by side. In so low a symmetry the axes are the conductivity's principal ones, which are found anew at each doping and temperature.", "While one sign of carrier conducts, the coefficient depends on how the relaxation time changes with energy, and not on its length. The second set of values has scattering in proportion to the density of states, which in doped crystals missed measurements by more, nearly always falling short, and sometimes had the wrong sign.", "The highest power factor is sought among the dopings of 10¹⁷ to 10²¹ per cm³ that give the coefficient the carriers' own sign, and leave the Fermi level within 0.5 eV of the gap.", "Doping only moves the Fermi level in the static crystal's bands, which is crude at 10²¹ per cm³. Phonon drag and polarons are left out, and whether the crystal can be so doped or so heated isn't calculated.", "The remaining notes are on the crystal's structure and ground state.", "r²SCAN+rVV10 puts Cu's and Ag's filled d levels too high, so such a compound's gap is typically 0.6 to 1.1 eV too narrow, and can close.", "With spin–orbit coupling a gap in r²SCAN+rVV10 is usually too narrow, so it needn't be nearer the real one than the gap without."], "caution": "Some of these results are doubtful; see the notes after them.", "values": {"net_doping_per_cm3": [1e+18, 1e+19, 1e+20, 1e+21], "seebeck_coefficient_microvolt_per_K": {"300 K": [-280, -113, -33, null], "600 K": [-299, -190, -66, null], "900 K": [-136, -214, -98, null]}, "seebeck_coefficient_with_scattering_by_density_of_states_microvolt_per_K": {"300 K": [-223, -68, -11, null], "600 K": [-288, -131, -25, null], "900 K": [-227, -169, -43, null]}, "seebeck_coefficient_by_axis_microvolt_per_K": {"best conducting": {"300 K": [-274, -108, -29, null], "600 K": [-287, -181, -58, null], "900 K": [-139, -204, -106, null]}, "second": {"300 K": [-287, -121, -37, null], "600 K": [-332, -201, -73, null], "900 K": [-181, -232, -87, null]}, "third": {"300 K": [-289, -123, -42, null], "600 K": [-195, -205, -81, null], "900 K": [81, -179, -117, null]}}, "conductivity_over_relaxation_time_1e18_per_ohm_m_s": {"300 K": [0.21, 1.9, 12, null], "600 K": [0.22, 1.7, 12, null], "900 K": [0.73, 1.7, 12, null]}, "conductivity_over_relaxation_time_by_axis_1e18_per_ohm_m_s": {"best conducting": {"300 K": [0.37, 3.1, 18, null], "600 K": [0.37, 2.7, 17, null], "900 K": [1.2, 2.6, 16, null]}, "second": {"300 K": [0.23, 2.2, 17, null], "600 K": [0.25, 2.0, 17, null], "900 K": [0.86, 2.1, 16, null]}, "third": {"300 K": [0.029, 0.28, 2.5, null], "600 K": [0.038, 0.27, 2.4, null], "900 K": [0.19, 0.3, 2.4, null]}}, "undoped_seebeck_coefficient_microvolt_per_K": {"300 K": -223, "600 K": -134, "900 K": -100}, "undoped_seebeck_coefficient_with_scattering_by_density_of_states_microvolt_per_K": {"300 K": -541, "600 K": -314, "900 K": -229}, "undoped_seebeck_coefficient_by_axis_microvolt_per_K": {"best conducting": {"300 K": -128, "600 K": -117, "900 K": -105}, "second": {"300 K": -541, "600 K": -232, "900 K": -149}, "third": {"300 K": 163, "600 K": 153, "900 K": 135}}, "undoped_conductivity_over_relaxation_time_1e18_per_ohm_m_s": {"300 K": 0.0012, "600 K": 0.12, "900 K": 0.68}, "undoped_conductivity_over_relaxation_time_by_axis_1e18_per_ohm_m_s": {"best conducting": {"300 K": 0.0023, "600 K": 0.2, "900 K": 1.1}, "second": {"300 K": 0.001, "600 K": 0.12, "900 K": 0.79}, "third": {"300 K": 0.00025, "600 K": 0.029, "900 K": 0.19}}, "undoped_carriers_of_each_sign_per_cm3": {"300 K": 3800000000000000.0, "600 K": 4.6e+17, "900 K": 3.2e+18}, "fermi_level_above_the_conduction_band_bottom_eV": {"300 K": [-0.02, 0.08, 0.31, null], "600 K": [-0.09, 0.04, 0.3, null], "900 K": [-0.1, 0.0, 0.28, null]}, "conductivity_mass_in_electron_masses": {"300 K": [0.14, 0.15, 0.23, null], "600 K": [0.16, 0.17, 0.23, null], "900 K": [0.18, 0.19, 0.24, null]}, "seebeck_mass_in_electron_masses": {"300 K": [0.19, 0.19, 0.24, null], "600 K": [0.2, 0.21, 0.24, null], "900 K": [0.21, 0.22, 0.25, null]}, "highest_power_factor_over_relaxation_time_1e10_W_per_m_K2_s": {"300 K": 2.4, "600 K": 6.5, "900 K": 12}, "doping_at_that_power_factor_per_cm3": {"300 K": 7e+18, "600 K": 2e+19, "900 K": 5e+19}, "seebeck_coefficient_at_that_power_factor_microvolt_per_K": {"300 K": -139, "600 K": -137, "900 K": -128}, "gap_of_these_bands_eV": 0.36}, "structure": {"cell": {"a": 4.086, "b": 5.931, "c": 5.744, "beta": 70.55}, "sites": [["Ag", "2a", 0, 0, 0], ["Au", "2c", 0, 0, 0.5], ["S", "2e", 0.3313, 0.25, 0.1965]], "relaxed_in": "r²SCAN+rVV10", "starting_structure": "a calculated one, made by putting other elements into a structure from the Materials Project or the Crystallography Open Database and relaxing it with the learned potential PET-OMat"}, "ground_state": {"method": "r²SCAN+rVV10", "program": "dft", "energy_above_hull_meV_per_atom": 69, "magnetic_order": "none"}, "notes_on_the_results": {"notes": ["The undoped crystal's own electrons and holes change the coefficient by 10 μV/K or more up to 10¹⁸ per cm³ at 600 K and up to 10¹⁹ at 900 K, and the second set's often at heavier doping and lower temperature too. Those values hang on the gap, and on giving electrons and holes the same relaxation time. r²SCAN usually makes a gap too narrow. HSE06 gives these bands a gap of 0.75 eV.", "The bands have a gap of 0.36 eV, against a gap of 0.48 eV without spin–orbit coupling.", "Within 0.3 eV of their bottom, the conduction bands have minima at Γ (one valley).", "A null Seebeck coefficient at one doping is where the Fermi level would lie over 0.5 eV beyond the gap, which wasn't calculated.", "The remaining notes are on the crystal's structure and ground state.", "The crystal's relaxation moved far from the starting structure.", "The crystal's strongest bonds, judged by their lengths, formed layers before its relaxation, and now form a three-dimensional network.", "The crystal lies 69 meV per atom above another structure of this formula, one from our own calculations in space group Cc."]}, "run_times": {"this_property": ["r²SCAN single point, 2 runs (6 atoms): 7 s (72 k-points) and 12 s (280 k-points) on 4 vCPUs (AMD EPYC).", "r²SCAN single point with band energies (6 atoms, 162 k-points, bands at 273 k-points): 11 s on 16 vCPUs (AMD EPYC).", "r²SCAN single point with band energies (6 atoms, 162 k-points, bands at 5 k-points): 9 s on 4 vCPUs (AMD EPYC).", "r²SCAN+SOC single point with band energies, 4 runs (6 atoms, 144 k-points): from 17 s (bands at 108 k-points) to 27 s (bands at 87 k-points) on 16 vCPUs (Intel Xeon), summing to 85 s.", "BoltzTraP2, band interpolation and Boltzmann transport (6 atoms, 4 bands, 369 irreducible k-points): 30 s on 4 vCPUs (Intel Xeon).", "BoltzTraP2, band interpolation and search for valleys (6 atoms, 4 bands, 369 irreducible k-points): 20 s on 4 vCPUs (Intel Xeon).", "Together these used 31 vCPU-minutes."]}}